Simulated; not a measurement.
{"formula": "K3NpCl7", "space_group": "Cm", "property": "magnetic ground state among collinear orders", "method": {"name": "r²SCAN+U (U = 1 eV on Np)", "program": "dft", "known_error": "Our tests don't give its error for the magnetic order of a compound of Np or Pu, and it can choose the wrong order, or give one to a crystal that really has none."}, "notes": ["The moments are spins alone, and a site's is that within a sphere whose radius is about 0.4 of its atom's shortest bond.", "The values with spin–orbit coupling rest on a further run, with no atom moved and the spins started along c. All the others leave it out. A small change in an actinide's spin doesn't show that the coupling matters little.", "The moments on neptunium are the spins alone, without the orbital moment, which opposes the spin and is usually as large or larger. The real moments on neptunium, and their order, may be quite different, or they may vanish."], "caution": "Some of these results are doubtful; see the notes after them.", "structure": {"cell": {"a": 10.506, "b": 9.816, "c": 8.304, "beta": 123.74}, "sites": [["K", "2a", 0, 0, 0], ["K", "4b", 0.0083, 0.2688, 0.5226], ["Np", "2a", 0.4515, 0, 0.9815], ["Cl", "2a", 0.127, 0, 0.7433], ["Cl", "2a", 0.3516, 0, 0.2217], ["Cl", "2a", 0.6461, 0, 0.8682], ["Cl", "4b", 0.1355, 0.3135, 0.2407], ["Cl", "4b", 0.362, 0.227, 0.7617]], "relaxed_in": "r²SCAN+U (U = 1 eV on Np)", "starting_structure": "a calculated one from the Alexandria database"}, "values": {"magnetic_order": "ferromagnetic", "kind_of_order_is_decided_in_this_method": false, "net_moment_μB_per_formula_unit": 3.0, "magnetisation_T": 0.098, "site_moments_μB": {"Np": 2.89}, "with_spin_orbit": {"sizes_of_spin_moments_μB": {"Np": 2.75}, "net_spin_moment_μB_per_formula_unit": 2.87}, "without_it_on_the_same_k_points": {"sizes_of_spin_moments_μB": {"Np": 2.89}, "net_spin_moment_μB_per_formula_unit": 3.0}}, "ground_state": {"method": "r²SCAN+U", "program": "dft", "energy_above_hull_meV_per_atom": 29}, "notes_on_the_results": {"notes": ["The magnetic order is undecided, since the lowest states are too close to rank with confidence. One of them has opposed spins and no net moment, and the values are for another. The spins lie 7.2 Å or more apart and hardly couple, so they would be paramagnetic at all but the lowest temperatures.", "This is the lowest state found from seven collinear starts. With the full k-points, and relaxed only where that promised a gain, the best other state, in which the share of Np–Np pairs that are opposed is all at 7.19 Å and all at 8.30 Å, lies within 0.1 meV per Np of it.", "The electrons with a U may settle in several states, and this is the lowest that a search found in this cell."]}}